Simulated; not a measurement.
{"formula": "Pd8Si2Te", "space_group": "C2/m", "property": "orbital make-up of the electronic states", "method": {"name": "r²SCAN, with Löwdin's projections of the states", "program": "our DFT code", "known_error": "In our tests on 61 crystals, our DFT code and VASP agreed within 0.05 eV on a centre and 1 point on a share nine times in ten, but another choice of orbitals often changes a share by 10 to 60% of itself, and typically moves a centre by 0.1 eV, or by 0.3 for an early metal's d and 0.7 for a metal's p."}, "notes": ["Our DFT code projects the states on free atoms' orbitals, made orthogonal by Löwdin's method, and our own script averages over energy, so counts and shares are approximate.", "A shell's centre is the mean energy of the middle 80% of its filled states, over all its element's atoms, and its marks are the means around their 10% and 90% points. Its count includes its share of the bonds, so a formally empty shell has one too.", "Energies are from the Fermi level, and states are counted down to −12 eV, or −17 for Si 3p, Te 5s and Te 5p. A shell may have gaps between its marks, so its centre is a mean and needn't be a level. Weight in a distant band can pull a mark far out, and the centre too.", "Densities of states are of both spins, and are converged to about 5%, except beside narrow peaks and in dips. Those at the Fermi level are averaged over about 0.1 eV, so beside a steep edge they take in its tail.", "The rest of the states lies in shells that aren't named, such as most elements' outer s, or in no orbital, as between the atoms. Most metals' empty p shells aren't projected on, so their neighbours' counts and shares take in part of that weight.", "These states are calculated without spin–orbit coupling, which would split Te 5p."], "values": {"filled_shells": {"Pd 4d": {"electrons_per_atom": 9.3, "centre_eV": -3.17, "lower_mark_eV": -5.4, "upper_mark_eV": -1.3}, "Si 3p": {"electrons_per_atom": 2.7, "centre_eV": -4.67, "lower_mark_eV": -6.4, "upper_mark_eV": -1.0}, "Te 5s": {"electrons_per_atom": 1.7, "centre_eV": -12.53, "lower_mark_eV": -13.3, "upper_mark_eV": -4.8}, "Te 5p": {"electrons_per_atom": 4.0, "centre_eV": -4.82, "lower_mark_eV": -6.6, "upper_mark_eV": -0.9}}, "states_at_the_fermi_level_per_eV_per_atom": 0.33, "mean_states_per_eV_per_atom_in_ranges_from_the_fermi_level": {"−1.5 to 0 eV": 0.73, "−0.3 to 0 eV": 0.42, "0 to 0.3 eV": 0.28, "0 to 1.5 eV": 0.31}, "shares_at_the_fermi_level_percent": {"Pd 4d": 51, "Si 3p": 18, "Te 5p": 12, "Te 5s": 2, "the rest": 17}, "states_at_the_fermi_level_per_eV_per_atom_of_its_element": {"Pd 4d": 0.23, "Si 3p": 0.32, "Te 5s": 0.063, "Te 5p": 0.45}}, "structure": {"cell": {"a": 15.013, "b": 3.898, "c": 6.204, "beta": 110.23}, "sites": [["Pd", "4i", 0.0953, 0, 0.4707], ["Pd", "4i", 0.1775, 0, 0.9564], ["Pd", "4i", 0.2966, 0, 0.682], ["Pd", "4i", 0.4607, 0, 0.2541], ["Si", "4i", 0.3114, 0, 0.3096], ["Te", "2a", 0, 0, 0]], "relaxed_in": "r²SCAN", "starting_structure": "a calculated one from the Alexandria database"}, "ground_state": {"method": "r²SCAN", "program": "our DFT code", "energy_above_hull_meV_per_atom": 16, "magnetic_order": "none"}, "notes_on_the_results": {"notes": ["Within 1.5 eV of the Fermi level the density of states, per eV and atom and averaged over about 0.1 eV, is highest (1.79) at −1.45 eV. Within 1.5 eV of the Fermi level it is lowest (0.21) at +0.95 eV."]}, "run_times": {"this_property": ["Our DFT code, r²SCAN single point with density of states (11 atoms, 600 k-points, 3,564-point k-mesh for the density of states): 82 s on 16 vCPUs (AMD EPYC)."]}}